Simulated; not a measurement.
{"formula": "Cs2ZnTiS4", "space_group": "Fddd", "property": "electric field gradients and quadrupole couplings", "method": {"name": "r²SCAN+rVV10", "program": "dft", "known_error": "In our tests on 74 crystals, 83 quadrupole couplings of various elements lay typically 10% from the measured ones, and within 25% four times in five, though small ones can be far off."}, "notes": ["The gradients are for atoms at rest. Vzz is the tensor's principal value of largest size. A coupling is the size of eQVzz/h, for the isotope's tabulated quadrupole moment Q (Stone, IAEA, INDC(NDS)-0833, 2021).", "The remaining notes are on the crystal's structure and ground state.", "The gap in r²SCAN+rVV10 is typically 20 to 30% too narrow, by our tests."], "structure": {"origin_choice": 2, "cell": {"a": 5.713, "b": 13.824, "c": 24.591}, "sites": [["Cs", "16g", 0.125, 0.125, 0.4478], ["Zn", "8a", 0.125, 0.125, 0.125], ["Ti", "8b", 0.125, 0.125, 0.625], ["S", "32h", 0.1146, 0.2822, 0.9265]], "relaxed_in": "r²SCAN+rVV10", "starting_structure": "a calculated one from the Alexandria database"}, "values": {"sites": {"Cs": {"Vzz_1e21_V_per_m2": 3.75, "asymmetry": 0.38, "isotope": "133Cs", "quadrupole_coupling_size_MHz": 0.311, "highest_NQR_line_MHz": 0.066}, "Zn": {"Vzz_1e21_V_per_m2": -2.65, "asymmetry": 0.03, "Vzz_axis": "along a", "isotope": "67Zn", "quadrupole_coupling_size_MHz": 7.82, "highest_NQR_line_MHz": 2.34}, "Ti": {"Vzz_1e21_V_per_m2": 0.52, "asymmetry": 0.2, "isotope": "49Ti", "quadrupole_coupling_size_MHz": 3.13, "highest_NQR_line_MHz": 0.667}, "S": {"Vzz_1e21_V_per_m2": 5.53, "asymmetry": 0.1, "isotope": "33S", "quadrupole_coupling_size_MHz": 9.29, "highest_NQR_line_MHz": 4.65}}}, "ground_state": {"method": "r²SCAN+rVV10", "program": "dft", "energy_above_hull_meV_per_atom": 0, "magnetic_order": "none"}, "run_times": {"this_property": ["r²SCAN+rVV10 single point with electric field gradients (16 atoms, 80 k-points): 16 s on 16 vCPUs (Intel Xeon)."]}}